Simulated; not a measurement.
{"formula": "Zn6Ga5", "space_group": "C2/m", "property": "relaxed structure and formation energy", "method": {"name": "r²SCAN", "program": "dft", "known_error": "On alloys and other crystals with few anions or none in our tests, it missed measured formation enthalpies by 0.05 eV per atom and volumes by 1.5% on average. Its competing phases and elements may have used any of our builds. Put on one zero, their energies agreed within 0.13 meV per atom in nine of ten, but about one magnetic run in fifty ended in another state."}, "notes": ["DFT took every step of the relaxation. No distortion of lower symmetry was looked for, except any that an order of spins or orbitals brings, so the crystal may be unstable against one.", "The hull is built from a list of measured and predicted phases of these elements, in the same method. Most of those were relaxed by a learned potential and then loosely by DFT, which in a few left the potential's cell as it was.", "The states at the Fermi level are averaged over about 0.1 eV.", "A label such as Zn1 counts that element's sites, in the structure's order.", "The formation energy is relative to hcp Zn and α-Ga.", "Our list of phases has no other structure of this formula, so none was compared."], "caution": "Some of these results are doubtful; see the notes after them.", "values": {"formation_energy_eV_per_atom": 0.101, "energy_above_hull_meV_per_atom": 101, "cohesive_energy_eV_per_atom": 1.99, "band_gap_eV": 0.0, "states_at_fermi_level_per_eV_per_atom": 0.28, "unenhanced_sommerfeld_coefficient_mJ_per_K2_per_mol_of_atoms": 0.67, "density_g_per_cm3": 6.75, "volume_Å3_per_atom": 16.56, "magnetic_order": "none", "dimensions_of_bonding": 3, "is_polar": false, "nearest_neighbours_Å": {"Zn–Ga": 2.55}, "neighbours": {"Zn1": "5 Ga (1 at 2.60, 2 at 2.78 and 2 at 3.29 Å) and 7 Zn at 2.63 to 3.04 Å", "Zn2": "5 Ga at 2.55 to 2.99 Å and 5 Zn at 2.58 to 3.04 Å", "Ga1": "6 Zn (2 at 2.60 and 4 at 2.70 Å) and 6 Ga (2 at 2.84 and 4 at 3.08 Å) [distorted cuboctahedron]", "Ga2": "6 Zn (2 at 2.55, 2 at 2.74 and 2 at 3.29 Å) and 5 Ga (2 at 2.79, 1 at 2.84 and 2 at 3.16 Å)", "Ga3": "6 Zn (2 at 2.58, 2 at 2.78 and 2 at 2.99 Å) and 4 Ga (2 at 2.79 and 2 at 3.08 Å)"}, "lowest_mixture_of_other_formulas": [{"formula": "Zn", "share_of_atoms": 0.545}, {"formula": "Ga", "share_of_atoms": 0.455}], "energy_above_that_mixture_meV_per_atom": 101}, "structure": {"cell": {"a": 6.307, "b": 11.595, "c": 5.111, "beta": 102.88}, "sites": [["Zn", "4i", 0.3249, 0, 0.7652], ["Zn", "8j", 0.1636, 0.3801, 0.7026], ["Ga", "2a", 0, 0, 0], ["Ga", "4g", 0, 0.2452, 0], ["Ga", "4h", 0, 0.1476, 0.5]], "relaxed_in": "r²SCAN", "before_relaxation": {"source": "a calculated one from the Alexandria database", "space_group": "C2/m", "cell": {"a": 6.689, "b": 11.441, "c": 5.247, "beta": 109.04}, "sites": [["Zn", "4i", 0.3269, 0, 0.7721], ["Zn", "8j", 0.174, 0.3774, 0.6957], ["Ga", "2a", 0, 0, 0], ["Ga", "4g", 0, 0.261, 0], ["Ga", "4h", 0, 0.1504, 0.5]]}}, "notes_on_the_results": {"notes": ["Started from a learned potential's guess instead, DFT relaxes the crystal into another form, which isn't clearly lower.", "No lower state came from starting with parallel spins."]}, "run_times": {"relaxation_and_ground_state": ["The learned potential PET-MAD, first guess at the structure, which DFT may not use (11 atoms): 13 s on 4 vCPUs (AMD EPYC).", "r²SCAN single point, 4 runs (11 atoms): from 12 s (160 k-points, light settings) to 15 s (48 k-points, spin-polarised) on 4 vCPUs (AMD EPYC), summing to 56 s.", "r²SCAN single point, 6 runs (11 atoms): from 7 s (160 k-points, spin-polarised, light settings) to 14 s (576 k-points) on 16 vCPUs (AMD EPYC), summing to 63 s.", "r²SCAN relaxation, 5 runs (11 atoms): from 8 s (80 k-points, 5 steps) to 40 s (576 k-points, 11 steps) on 16 vCPUs (AMD EPYC), summing to 1.9 min.", "r²SCAN single point with band energies (11 atoms, 240 k-points, bands at 374 k-points): 23 s on 16 vCPUs (AMD EPYC).", "Together these used 57 vCPU-minutes."]}}